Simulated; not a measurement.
{"formula": "MnTiO3", "space_group": "R-3", "property": "the electronic and static permittivities, Born charges and optical vibrations at Γ", "method": {"name": "the dielectric response, starting from the crystal as relaxed in BLYP", "program": "our DFT code", "run_in": "BLYP", "as_run": ["Our DFT code calculated the response to a field and the vibrations at Γ by perturbation theory in BLYP, for the relaxed crystal, in its magnetic order."], "by_quantity": ["birefringence: BLYP, of the electrons alone, at long wavelengths; in size", "refractive index: BLYP, of the electrons alone, at long wavelengths"], "in_general": "Perturbation theory gives the electronic permittivity and, except in most magnets, the Born charges. Where it can't take the ground state's functional, another stands in. Harmonic vibrations give the ions' part. Against measurements, r²SCAN's electronic permittivity was typically 5% off (HSE06's 2%), at worst 31% high or 66% low, and the top frequency 3%. Across 120 crystals, r²SCAN's static permittivity was typically 4% off below 20, and 21% above. Our DFT code gives the electrons' response and force constants. A repeat uses VASP. Our own scripts take slopes where runs give only forces or Berry phases, impose symmetry and sum rules, find the modes, and apply Gonze and Lee's formulas.", "caveats": ["In our tests r²SCAN's ε∞ was 7% above measurement in GaAs, but 29% in Cu₂O, whose band edge has d states."]}, "notes": ["Our DFT code calculated the response to a field and the vibrations at Γ by perturbation theory in BLYP, for the relaxed crystal, in its magnetic order."], "caution": "Some of these results are doubtful; see the notes after them.", "structure": {"cell": {"a": 5.183, "c": 14.507}, "sites": [["Mn", "6c", 0, 0, 0.1427], ["Ti", "6c", 0, 0, 0.3542], ["O", "18f", 0.0134, 0.3708, 0.9221]], "relaxed_in": "BLYP", "starting_structure": "a measured one from the Crystallography Open Database"}, "values": {"electronic_permittivity": 8.28, "static_permittivity": 30.9, "refractive_index": 2.878, "birefringence": 0.181, "lowest_optical_vibration_at_Γ_in_cm⁻¹": 142, "highest_vibration_at_Γ_without_the_longitudinal_shift_in_cm⁻¹": 615, "highest_vibration_at_Γ_with_the_longitudinal_shift_in_cm⁻¹": 645}, "notes_on_the_results": {"notes": ["Electronic permittivity ε∞, with the ions held: 8.63 in the plane of a and b and 7.60 along c, with a mean of 8.28. Well below the gap and above the vibrations, the mean gives a refractive index of 2.878, and the birefringence is 0.181, with the lower index for a field along c. In BLYP, whose gaps are usually too narrow, the least direct gap is only 1.44 eV, so the index and the figures that follow from it may be too large. In our tests r²SCAN's ε∞ was 7% above measurement in GaAs, but 29% in Cu₂O, whose band edge has d states.", "Born charges in e, as means over directions: Mn +2.71, Ti +5.11 (principal values +3.63, +5.85 and +5.85), O −2.61 (principal values −3.91, −2.54 and −1.37).", "Static permittivity, with the ions free and the cell held: 34.1 in the plane of a and b and 24.4 along c, with a mean of 30.9. Of the 22.6 that the ions add to the mean, 9.06 comes from the vibration at 247 cm⁻¹ (kinetic energy 71% O and 23% Ti), 4.34 from that at 193 cm⁻¹ (55% Mn and 42% O) and 3.15 from that at 183 cm⁻¹ (57% Mn, 22% O and 22% Ti). The polar vibrations' mean frequency, weighted by what each adds and taken over inverse squares, is 239 cm⁻¹.", "Optical vibrations at Γ, without the longitudinal shift, run from 142 to 615 cm⁻¹, and number 27. The lowest one's kinetic energy is 90% Mn, and the highest one's 94% O. With the field that a long polar wave brings, the highest frequency in any direction is 645 cm⁻¹, and that vibration's kinetic energy is 84% O and 16% Ti."], "on_the_method": {"caveats": ["In BLYP, whose gaps are usually too narrow, the least direct gap is only 1.44 eV, so the index and the figures that follow from it may be too large."]}}, "run_times": {"this_calculation": ["Our DFT code, BLYP DFPT Γ-point phonons, permittivity and Born charges with their ground state (10 atoms, 6×6×6 k-mesh, 6×6×6 k-mesh for the field's response in a reduced basis, spin-polarised): 4.7 min on 16 vCPUs (AMD EPYC)."]}}